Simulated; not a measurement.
{"formula": "NbRh5Zn4", "space_group": "P4/mmm", "property": "plasma frequency and Fermi velocity", "method": {"name": "r²SCAN", "program": "The DFT code and BoltzTraP2 26.3.1", "known_error": "In our tests on 28 metals, its plasma frequencies missed the measured ones by 13% in the median and were mostly too high, most of all in the magnets Fe and FeSn, at 1.7 and 2.6 times the measured."}, "notes": ["BoltzTraP2 interpolated the bands from 156 irreducible k-points. The sums over the Fermi surface are at 300 K, without spin–orbit coupling. The plasma frequency is Drude's, unscreened. All electrons are taken to have one mean free path λ, which isn't calculated. Correlations that make electrons heavier are left out."], "values": {"plasma_frequency_eV": 4.22, "rms_fermi_velocity_1e5_m_per_s": 4.03, "resistivity_times_mean_free_path_1e-16_ohm_m2": 12.4, "lowest_plasma_frequency_eV": 3.5, "highest_plasma_frequency_eV": 4.54, "resistivity_times_mean_free_path_along_best_axis_1e-16_ohm_m2": 10.5, "resistivity_times_mean_free_path_along_worst_axis_1e-16_ohm_m2": 19.2}, "structure": {"cell": {"a": 3.071, "c": 14.743}, "sites": [["Nb", "1a", 0, 0, 0], ["Rh", "1d", 0.5, 0.5, 0.5], ["Rh", "2h", 0.5, 0.5, 0.1047], ["Rh", "2h", 0.5, 0.5, 0.303], ["Zn", "2g", 0, 0, 0.2103], ["Zn", "2g", 0, 0, 0.4027]], "relaxed_in": "r²SCAN", "starting_structure": "a calculated one from the Alexandria database"}, "ground_state": {"method": "r²SCAN", "program": "dft", "energy_above_hull_meV_per_atom": 94, "magnetic_order": "none"}, "notes_on_the_results": {"notes": ["The plasma frequency is 4.54 eV in the ab plane and 3.50 along c, with a root mean square of 4.22. On their own k-mesh, these sums have 0.58 states per eV and atom at the Fermi level.", "The resistivity times λ is 10.5 × 10⁻¹⁶ Ω m² in the ab plane and 19.2 along c, with a harmonic mean of 12.4."]}, "run_times": {"this_property": ["r²SCAN single point with band energies (10 atoms, 324 k-points, bands at 70 k-points): 17 s on 4 vCPUs (AMD EPYC).", "r²SCAN single point with band energies, 2 runs (10 atoms, 324 k-points): 10 s (bands at 156 k-points) and 16 s (bands at 320 k-points) on 16 vCPUs (AMD EPYC).", "BoltzTraP2, band interpolation and Boltzmann transport, 2 runs (10 atoms, 12 bands): 3 s (70 irreducible k-points) and 4 s (156 irreducible k-points) on 4 vCPUs (AMD EPYC).", "Together these used 8.5 vCPU-minutes."]}}